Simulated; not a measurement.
{"formula": "C12H9Cl5FeN3P3", "space_group": "P2_1/m", "property": "effective masses", "method": {"name": "r²SCAN+rVV10 without spin–orbit coupling or phonons, as the bare bands' conductivity masses, averaged over each edge's carriers at 300 K", "program": "The DFT code and BoltzTraP2 26.3.1"}, "notes": ["A carrier's mass is the harmonic mean over directions.", "The distance to the next band is the least at one k-point, among the states within 0.1 eV of the edge.", "A density-of-states mass gives the effective density of states at 300 K, and can lie under the conductivity mass where a band isn't parabolic.", "Values are capped at 50 mₑ. A heavier mass is only rough, and the interpolation's noise can make it far too light.", "Coordinates of k are in the reciprocal axes of the conventional cell.", "The remaining notes are on the crystal's structure and ground state.", "In a crystal of molecules, the gap in r²SCAN+rVV10 was typically 35 to 45% narrower than by G₀W₀ in our tests."], "caution": "Some of these results are doubtful; see the notes after them.", "structure": {"cell": {"a": 8.073, "b": 8.975, "c": 13.247, "beta": 106.02}, "sites": [["Fe", "2e", 0.1476, 0.25, 0.4278], ["C", "2e", 0.3137, 0.25, 0.5762], ["C", "2e", 0.8125, 0.25, 0.6101], ["C", "2e", 0.855, 0.25, 0.5286], ["C", "2e", 0.9003, 0.25, 0.4343], ["C", "4f", 0.0112, 0.6706, 0.709], ["C", "4f", 0.0627, 0.6199, 0.6205], ["C", "4f", 0.3395, 0.1215, 0.5191], ["C", "4f", 0.3819, 0.1706, 0.4268], ["P", "2e", 0.8132, 0.25, 0.7388], ["P", "4f", 0.3764, 0.5967, 0.15], ["N", "2e", 0.5563, 0.25, 0.8833], ["N", "4f", 0.2638, 0.5987, 0.2305], ["H", "2e", 0.2746, 0.25, 0.648], ["H", "4f", 0.0295, 0.1, 0.2363], ["H", "4f", 0.0736, 0.5056, 0.5977], ["H", "4f", 0.3266, 0.0069, 0.5402], ["H", "4f", 0.4008, 0.0993, 0.3655], ["Cl", "2e", 0.0733, 0.25, 0.8138], ["Cl", "4f", 0.2491, 0.0149, 0.02], ["Cl", "4f", 0.4202, 0.5365, 0.792]], "relaxed_in": "r²SCAN+rVV10", "starting_structure": "a measured one from the Crystallography Open Database"}, "values": {"electron_mass_mₑ": 5.8, "electron_masses_by_direction_mₑ": {"at 4° from a": 2.7, "along b": 11, "at 4° from the normal to the ab plane": 17}, "electron_density_of_states_mass_mₑ": 4.6, "effective_density_of_conduction_states_at_300_K_per_cm3": 2.5e+20, "conduction_bottom_at": "zone-boundary point k = (0, 0, 0.5)", "distance_to_the_next_conduction_band_eV": 0.0, "hole_mass_mₑ": "over 50", "hole_masses_by_direction_mₑ": {"along b": "over 50", "along a": "over 50", "normal to the ab plane": "over 50"}, "hole_density_of_states_mass_mₑ": 22, "effective_density_of_valence_states_at_300_K_per_cm3": 2.6e+21, "valence_top_at": "Γ", "distance_to_the_next_valence_band_eV": 0.0}, "ground_state": {"method": "r²SCAN+rVV10", "program": "dft", "energy_above_hull_meV_per_atom": 311, "magnetic_order": "none"}, "notes_on_the_results": {"notes": ["The valence band comes within 0.02 eV of its top at the zone-boundary point k = (0, 0, 0.5) too.", "Holes, whose edge lies at Γ: 67 mₑ along b, 120 along a and 4000 normal to the ab plane, with a harmonic mean of 130. Their band comes within 0.02 eV of that edge at the zone-boundary point k = (0, 0, 0.5), where the gap counts as direct. Their density-of-states mass, with all bands and valleys, is 22.1 mₑ. At the edge's own wavevector, the next band lies 0.03 eV lower. Among the states within 0.1 eV of the edge, that vertical distance falls to zero.", "A check of the slopes at some points suggests that the interpolation makes the holes about 8% too light."], "on_the_method": {"known_error": "We have no test on crystals of molecules or on bands as narrow as its electrons' and holes', whose masses depend strongly on the functional, and whose real carriers often hop as small polarons."}}, "run_times": {"this_property": ["r²SCAN+rVV10 single point with band energies, 5 runs (66 atoms, 12 k-points): from 8 s (bands at 1 k-point) to 4.0 min (bands at 320 k-points) on 16 vCPUs, summing to 7.1 min.", "BoltzTraP2, band interpolation and Boltzmann transport (66 atoms, 10 bands, 114 irreducible k-points): 4 s on 4 vCPUs (AMD EPYC).", "Together these used 1.9 vCPU-hours."]}}